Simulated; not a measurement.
{"formula": "Bi2OSe2", "space_group": "P4/nmm", "property": "barrier to an ion's migration", "of": {"ion": "O", "charge": -2, "mechanism": "vacancy", "path": "the easiest"}, "method": {"name": "HSE06 in a supercell, on paths from nudged elastic bands in the learned potential PET-MAD", "program": "The DFT code, with UPET 0.3.1 and ASE 3.30 for the paths", "known_error": "In our tests on 21 barriers of charged defects in insulators, nearly all of them vacancies, HSE06 missed the measured one by 0.16 eV on average and was too low in 17, where r²SCAN missed by 0.13 eV."}, "notes": ["The barrier is the least energy, above the lowest form of one isolated vacancy, at which the hops that were found join into an endless path. The energy to make the vacancy, its binding to other defects, and zero-point motion are left out.", "The potential's own figures and the size corrections come from structures that the learned potential PET-MAD relaxed and DFT didn't. The potential was trained on r²SCAN, and has no notion of charge.", "Each energy has its own size correction, for the strain between the defect and its periodic copies, which the potential finds in a cell of 320 atoms.", "HSE06 samples the supercell's whole zone with one special k-point.", "The search follows a limited number of forms and hops, and can miss a lower path.", "Fixed settings of the search for hops, unless a run says otherwise: BFGS relaxes the defect's forms to 0.015 eV/Å or for 150 steps, whichever comes first. Each hop is first relaxed halfway along, in up to 5 of the roomiest ways past the atoms in between. Only hops that may bear on a barrier, and a few more, get a band, by one of those ways. Another way gets one only if its middle lies below that band's top, so a lower way can be missed. A band starts with 5 to 9 images between its ends, and has springs of 1 eV/Å² and the improved tangent. FIRE moves it to 0.3 eV/Å or for 25 steps, and then, with its top image climbing and looser limits for the others, to 0.04 eV/Å or for 80 steps. A band that passes a resting place is split there. A top image that hasn't settled is then moved on its own, by BFGS. A hop is given up if its ends relax to other places, if over 0.12 eV/Å is left on its top image, or if an atom jumps over 2.2 Å between images. In a larger cell BFGS relaxes each form and saddle to 0.01 eV/Å or for 110 steps, with a saddle kept from moving along its unstable mode, or along its band if none is found. It counts as lost there if its fastest atom's distance to one of its 4 nearest neighbours changes by over 0.3 Å. Any band still running 120 minutes into the search is stopped, and so is any relaxation at 180 minutes.", "Fixed settings of the denser bands in PET-MAD: up to 12 hops that still have no saddle, and may decide the easiest path or the barrier that was asked for, get such bands from two starts, and keep the lower. Those have 7 to 35 images between their ends, whatever number the run has set, and springs of 5 eV/Å². FIRE moves them whole for up to 250 steps, and only then do their top images climb, by BFGS. They are given up 220 minutes into the search, and in this potential the search's other two limits on time are 180 minutes longer than usual.", "Fixed settings of DFT's correction of a hop: it takes up to 10 quasi-Newton steps, which start from the potential's force constants and move no atom over 0.2 Å. They end once the next is predicted to change the energy by under 0.02 eV, or 0.06 after the last that is allowed, and that change is added. A saddle whose first forces reach 0.15 eV/Å (rms) is also tested by a step off it, if any step is left. HSE06 takes its own such steps after the semilocal functional's, from that one's geometry and force constants wherever it has settled the cell.", "The values leave out spin–orbit coupling.", "The remaining notes are on the crystal's structure and ground state.", "The ground state's two gaps alone don't show whether spin–orbit coupling has inverted the bands.", "Without spin–orbit coupling, the gap in r²SCAN+rVV10 of a compound of Pb, Bi or Po can be far wider than the real one, as it is in PbTe and Bi₂Te₃.", "With spin–orbit coupling a gap in r²SCAN+rVV10 is usually too narrow, unless the bands are inverted, so it needn't be nearer the real one than the gap without."], "caution": "Some of these results are doubtful; see the notes after them.", "values": {"barrier_eV": 0.4, "path_crosses_the_crystal": "in the ab plane", "hops_calculated_in_DFT": [{"between": "two O sites", "length_Å": 2.86, "direction": "along ⟨110⟩", "saddle_above_the_lowest_form_eV": 0.4}], "neighbours_of_the_moving_ion": {"at_the_limiting_saddle": "2 Bi at 2.08 Å and 2 Se at 3.05 Å", "nearest_other_atom_there": "O at 3.18 Å", "nearest_Bi_there_had_they_not_moved": "1.88 Å", "nearest_Bi_when_it_is_on_its_lattice_site": "4 at 2.36 Å"}, "size_correction_in_the_barrier_eV": -0.08, "by_the_learned_potential_alone": {"barrier_eV": 0.49, "energies_along_the_limiting_hop_without_size_correction_eV": [0.01, 0.22, 0.48, 0.57, 0.49, 0.24, 0.01], "limiting_hop_bows_by_Å": 0.0}}, "structure": {"origin_choice": 2, "cell": {"a": 4.04, "c": 14.621}, "sites": [["Bi", "2c", 0.25, 0.25, 0.0835], ["Bi", "2c", 0.25, 0.25, 0.6365], ["O", "2a", 0.75, 0.25, 0], ["Se", "2c", 0.25, 0.25, 0.3999], ["Se", "2c", 0.25, 0.25, 0.8168]], "relaxed_in": "r²SCAN+rVV10", "starting_structure": "a calculated one from the Materials Project"}, "ground_state": {"method": "r²SCAN+rVV10", "program": "dft", "energy_above_hull_meV_per_atom": 32, "magnetic_order": "none"}, "notes_on_the_results": {"notes": ["The supercell has 80 atoms and repeats every 11.4 Å, with the crystal's lattice held. The vacancy is made by removing O²⁻, against a uniform background charge, so no polaron goes with it. The lattice is r²SCAN+rVV10's, and HSE06's own could give another barrier. Nothing is added to HSE06 for the dispersion forces that the ground state's method has. The potential has no notion of charge, so its own energies may be those of another charge.", "For comparison, r²SCAN+rVV10 by the DFT code puts the limiting saddle 0.46 eV above the same form of the vacancy, with the same correction for the cell's size, where HSE06 has 0.40.", "On the vacancy as r²SCAN+rVV10 had relaxed it, HSE06 found forces of 0.11 eV/Å (rms), and took 2 steps, which moved atoms by up to 0.08 Å. On the saddle as r²SCAN+rVV10 had relaxed it, HSE06 found forces of 0.10 eV/Å (rms), and took 1 step, which moved atoms by up to 0.07 Å.", "Of 2 candidate hops, the potential has a finished band for 1. Those with no finished band include one of 4.04 Å along a, whose roughly relaxed middle lies at 2.71 eV.", "In the supercell the potential has 0.57 eV for the saddle that limits its own easiest path, and on the same structures, with no atom moved, a second potential, PET-OMat, has 0.60 eV."]}, "run_times": {"this_property": ["HSE06 single point (10 atoms, 36 k-points): 11 s on 16 vCPUs (AMD EPYC).", "HSE06 single point, 5 runs (79 atoms, 1 k-point, charged cell): 64 s to 1.8 min each on 32 vCPUs, summing to 6.7 min.", "r²SCAN+rVV10 single point (10 atoms, 36 k-points): 9 s on 4 vCPUs (AMD EPYC).", "r²SCAN+rVV10 single point, 4 runs (79 atoms, 1 k-point, charged cell): 20 to 22 s each on 16 vCPUs (AMD EPYC), summing to 84 s.", "The learned potential PET-MAD, relaxations and nudged elastic bands for a vacancy's hops, then single points of the smaller cell in PET-OMat (79 atoms, at least 1 path, minima and saddles relaxed again with 319 atoms): 1.9 min on 16 vCPUs (AMD EPYC).", "The learned potential PET-MAD, finite-difference Hessian to precondition DFT's steps, 2 runs (79 atoms): 1.8 min each on 4 vCPUs (AMD EPYC).", "Together these used 4.7 vCPU-hours."]}}